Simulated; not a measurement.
{"formula": "La3Ge3Si2", "space_group": "Cmcm", "property": "relaxed structure and formation energy", "method": {"name": "r²SCAN", "program": "dft", "known_error": "On alloys and other crystals with few anions or none in our tests, it missed measured formation enthalpies by 0.05 eV per atom and volumes by 1.5% on average. Its competing phases and elements may have used any of our builds. Put on one zero, their energies agreed within 0.13 meV per atom in nine of ten, but about one magnetic run in fifty ended in another state."}, "notes": ["A learned potential took the relaxation's first steps, and DFT finished it. No distortion of lower symmetry was looked for, except any that an order of spins or orbitals brings, so the crystal may be unstable against one.", "The hull is built from a list of measured and predicted phases of these elements, in the same method. Most of those were relaxed by a learned potential and then loosely by DFT, which in a few left the potential's cell as it was.", "The states at the Fermi level are averaged over about 0.1 eV.", "A label such as La1 counts that element's sites, in the structure's order.", "The formation energy is relative to double hcp La, diamond Ge and diamond Si.", "Our list of phases has no other structure of this formula, so none was compared."], "values": {"formation_energy_eV_per_atom": -0.734, "energy_above_hull_meV_per_atom": 82, "cohesive_energy_eV_per_atom": 4.83, "band_gap_eV": 0.0, "states_at_fermi_level_per_eV_per_atom": 0.49, "unenhanced_sommerfeld_coefficient_mJ_per_K2_per_mol_of_atoms": 1.15, "density_g_per_cm3": 5.92, "volume_Å3_per_atom": 24.21, "magnetic_order": "none", "dimensions_of_bonding": 3, "is_polar": false, "nearest_neighbours_Å": {"Ge–Si": 2.51, "La–Ge": 3.09, "La–Si": 3.09}, "neighbours": {"La1": "4 Si at 3.09 Å, 5 Ge (2 at 3.09, 1 at 3.15 and 2 at 3.28 Å) and 4 La at 4.09 Å", "La2": "7 Ge at 3.19 to 3.46 Å, 4 Si (2 at 3.22, 1 at 3.36 and 1 at 3.45 Å) and 2 La at 4.09 Å", "Ge1": "2 Si at 2.52 Å (106° apart) and 7 La (1 at 3.15, 2 at 3.28 and 4 at 3.46 Å)", "Ge2": "2 Si at 2.51 Å, 1 Ge at 2.54 Å and 6 La at 3.09 to 3.32 Å", "Si": "3 Ge (2 at 2.51 and 1 at 2.52 Å) and 6 La at 3.09 to 3.45 Å"}, "lowest_mixture_of_other_formulas": [{"formula": "La3Ge5", "space_group": "Fdd2", "share_of_atoms": 0.538, "formation_energy_eV_per_atom": -0.855, "structure_is_from": "the Materials Project"}, {"formula": "La6Si11", "space_group": "P2_1/c", "share_of_atoms": 0.327, "formation_energy_eV_per_atom": -0.733, "structure_is_by_analogy": true}, {"formula": "La3Ge2Si2", "space_group": "C2/m", "share_of_atoms": 0.135, "formation_energy_eV_per_atom": -0.859, "structure_is_from": "Alexandria"}], "energy_above_that_mixture_meV_per_atom": 82}, "structure": {"cell": {"a": 4.246, "b": 11.307, "c": 16.133}, "sites": [["La", "4c", 0, 0.0591, 0.25], ["La", "8f", 0, 0.3539, 0.0884], ["Ge", "4c", 0, 0.7804, 0.25], ["Ge", "8f", 0, 0.075, 0.0587], ["Si", "8f", 0, 0.3539, 0.6252]], "relaxed_in": "r²SCAN", "before_relaxation": {"source": "a calculated one from the Alexandria database", "space_group": "Cmcm", "cell": {"a": 4.207, "b": 11.352, "c": 16.229}, "sites": [["La", "4c", 0, 0.0669, 0.25], ["La", "8f", 0, 0.3587, 0.0895], ["Ge", "4c", 0, 0.7893, 0.25], ["Ge", "8f", 0, 0.079, 0.0574], ["Si", "8f", 0, 0.3478, 0.6261]]}}, "notes_on_the_results": {"notes": ["No lower state came from starting with parallel or opposed spins."]}, "run_times": {"relaxation_and_ground_state": ["The learned potential PET-MAD, first guess at the structure, which DFT may not use (16 atoms): 9 s on 4 vCPUs (Intel Xeon).", "r²SCAN single point, 2 runs (16 atoms): 27 s (96 k-points, light settings) and 36 s (24 k-points, spin-polarised) on 4 vCPUs (Intel Xeon).", "r²SCAN single point, 9 runs: from 9 s (16 atoms, 96 k-points, spin-polarised, light settings) to 21 s (32 atoms, 48 k-points, spin-polarised, light settings) on 16 vCPUs (AMD EPYC), summing to 2.0 min.", "r²SCAN relaxation, 2 runs (16 atoms): 20 s (120 k-points, 7 steps) and 20 s (288 k-points, 5 steps) on 16 vCPUs (AMD EPYC).", "r²SCAN single point with band energies (16 atoms, 120 k-points, bands at 130 k-points): 24 s on 16 vCPUs (AMD EPYC).", "Together these used 54 vCPU-minutes."]}}